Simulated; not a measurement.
{"formula": "C6H12CoN8O8", "space_group": "P-1", "property": "surface energy and band edges", "of": {"face": "(0 1 0)", "termination": "half a plane of H, with half a plane of N at 0.78 Å, half a plane of C at 0.90 Å, O at 1.49 Å, C0.5OH0.5 (out of CONH) at 1.81 Å, C0.5NH0.5 (out of CONH) at 2.20 Å, half a plane of C at 3.14 Å, half a plane of N at 3.27 Å, N at 3.55 Å, CH at 3.94 Å, half a plane of H at 4.05 Å and NH at 4.42 Å beneath it as cut"}, "method": {"name": "r²SCAN+rVV10 on a slab", "program": "dft"}, "notes": ["The cut isn't flat, but goes round some atoms.", "The cut breaks 1.8 Co–N (2.12 Å) bonds per nm², besides 7.3 H···O (1.83 to 1.93 Å) hydrogen bonds, for the two new faces together.", "The slab is bare and stoichiometric. A learned potential (PET-OMat) chose its cut and starting positions, from which r²SCAN+rVV10 relaxed it, with its middle held.", "The remaining notes are on the crystal's structure and ground state.", "Without a U, the gap in r²SCAN+rVV10 of a compound with moments on an open d shell can be several times too narrow.", "r²SCAN+rVV10 can choose the wrong magnetic order, or give one to a crystal that really has none."], "caution": "Some of these results are doubtful; see the notes after them.", "structure": {"cell": {"a": 6.598, "b": 7.004, "c": 8.261, "alpha": 108.37, "beta": 89.71, "gamma": 106.28}, "sites": [["Co", "1a", 0, 0, 0], ["C", "2i", 0.128, 0.6764, 0.11], ["C", "2i", 0.1291, 0.4805, 0.1137], ["C", "2i", 0.13, 0.1963, 0.403], ["O", "2i", 0.3028, 0.5833, 0.5344], ["O", "2i", 0.3206, 0.0825, 0.997], ["O", "2i", 0.3865, 0.5402, 0.7735], ["O", "2i", 0.4424, 0.0219, 0.6878], ["N", "2i", 0.0008, 0.3041, 0.0039], ["N", "2i", 0.0475, 0.1176, 0.2641], ["N", "2i", 0.2146, 0.2602, 0.561], ["N", "2i", 0.3045, 0.4704, 0.6246], ["H", "2i", 0.234, 0.8184, 0.1985], ["H", "2i", 0.2339, 0.4662, 0.2067], ["H", "2i", 0.3585, 0.0873, 0.6378], ["H", "2i", 0.3775, 0.0628, 0.8826], ["H", "2i", 0.3882, 0.8707, 0.6288], ["H", "2i", 0.4216, 0.1989, 0.082]], "relaxed_in": "r²SCAN+rVV10", "starting_structure": "a measured one from the Crystallography Open Database", "slab": {"atoms": 210, "thickness_A": 19.1, "surface_cell": {"a": 10.55, "b": 10.6, "gamma": 77.2}}}, "values": {"surface_energy_J_per_m2": null, "ionisation_energy_eV": null, "electron_affinity_eV": null}, "ground_state": {"method": "r²SCAN+rVV10", "program": "dft", "energy_above_hull_meV_per_atom": 386, "magnetic_order": "antiferromagnetic", "kind_of_order_is_decided_in_this_method": false}, "notes_on_the_results": {"notes": ["More than 3.5 Å below the face, neighbouring atoms move 0.6 Å against each other as the slab relaxes, so it may no longer be a piece of this crystal. So its figures are unreliable, and none is given as a value.", "The remaining notes are on the crystal's structure and ground state.", "Its volume ends 6% smaller than in the measured structure from which it began. The calculation leaves out thermal and zero-point expansion.", "With one of its ions in another spin state, the crystal lies about as low, and the real one may be in that state. With one of its ions in another spin state, the crystal lies lower than in the state to which the values belong."], "on_the_method": {"known_error": "None applies, since it gives no value."}}, "run_times": {"this_property": ["The learned potential PET-OMat, first guess at the structure, which DFT may not use (70 atoms): 22 s on 4 vCPUs (AMD EPYC).", "The learned potential PET-OMat, screening and relaxations of candidate slabs, 8 runs: from 7 s (at most 96 atoms) to 24 min (at most 200 atoms, 9 faces) on 16 vCPUs, summing to 45 min.", "r²SCAN+rVV10 single point, 13 runs (spin-polarised): from 40 s (70 atoms, 24 k-points) to 12 min (210 atoms, 9 k-points, cell with vacuum) on 16 vCPUs (Intel Xeon), summing to 42 min.", "r²SCAN+rVV10 relaxation in a fixed cell, 8 runs (4 k-points, spin-polarised, cell with vacuum): from 3.1 min (140 atoms, 11 steps) to 27 min (210 atoms, 25 steps) on 16 vCPUs (Intel Xeon), summing to 82 min.", "r²SCAN+rVV10 single point with band energies, 5 runs (spin-polarised): from 17 s (70 atoms, 12 k-points, bands at 1 k-point) to 16 min (210 atoms, 9 k-points, bands at 20 k-points, cell with vacuum) on 16 vCPUs (Intel Xeon), summing to 38 min.", "HSE06 single point with band energies (70 atoms, 12 k-points, bands at 1 k-point, spin-polarised): 1.7 min on 32 vCPUs (Intel Xeon).", "Together these used 56 vCPU-hours.", "These runs were for 4 cuts of its faces together."]}}